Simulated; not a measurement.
{"formula": "Na2Mg2AsP", "space_group": "P4mm", "property": "lattice thermal conductivity", "of": {"temperature_K": 600}, "method": {"name": "the phonons' Boltzmann equation with three-phonon, four-phonon and isotope scattering, and wave-like tunnelling between branches, on forces from r²SCAN", "program": "The DFT code, phono3py 4.13 and FourPhonon 1.3, with our own scripts for the force constants", "known_error": "In our tests near 300 K, some in PBEsol, crystals that were too anharmonic for this method or had imaginary modes came out at 0.3 to 4 times the measured value."}, "notes": ["As and P are ordered here on sites with like surroundings, over which a real sample may mix them at random. The conductivity is the ordered model's. Scattering by disorder is left out, so the disordered alloy's may be several times lower, above all where it mixes unlike masses.", "An element's sites are numbered in the order in which the structure lists them.", "Wavevectors q are in the reciprocal axes of the conventional cell.", "The remaining notes are on the crystal's structure and ground state.", "The gap in r²SCAN is typically 20 to 30% too narrow, by our tests."], "caution": "Some of these results are doubtful; see the notes after them.", "values": {"conductivity_W_per_m_K": null}, "structure": {"cell": {"a": 4.349, "c": 7.002}, "sites": [["Na", "1a", 0, 0, 0], ["Na", "1b", 0.5, 0.5, 0.2619], ["Mg", "2c", 0.5, 0, 0.6379], ["As", "1a", 0, 0, 0.418], ["P", "1b", 0.5, 0.5, 0.8436]], "relaxed_in": "r²SCAN", "starting_structure": "a calculated one from the Open Quantum Materials Database"}, "ground_state": {"method": "r²SCAN", "program": "dft", "energy_above_hull_meV_per_atom": 5, "magnetic_order": "none"}, "notes_on_the_results": {"notes": ["The conductivity isn't settled, since at 600 K the calculated widths of its phonons are on average 14.7% of their frequencies, and we trust this perturbation theory only up to 8%. Without four-phonon scattering, whose calculated rates are unsure once they are so high, the mean width would be 6.3%. The fitted force constants give no imaginary phonon.", "The solution itself came to 0.97 W/(m K), as a mean over directions. That and the figures below may be far off, and count as no values. In our tests, crystals that were too anharmonic mostly came out at 0.4 to 0.9 times their measured conductivities, but CuI at 4 times. The force constants were fitted to the forces in 156 randomly displaced supercells, with Born charges found by perturbation theory with r²SCAN.", "By direction, the solution came to 1.10 W/(m K) in the plane of a and b, and 0.69 along c.", "The heat capacity is 1.84 MJ/(m³ K). In displacements as large as classical thermal motion's, the cubic forces are 27% of the harmonic ones. The strongest bonds set that figure, which says little of a loosely held atom. Over all the modes, most of which carry little heat, the phonons' widths are on average 14.7% of their frequencies, and would be 6.3% without four-phonon scattering. Four-phonon collisions make 35% of the scattering of those that carry the heat.", "Half of the heat is carried by phonons below 56 cm⁻¹, and nine tenths below 283, in a spectrum that reaches 364. Half is carried by free paths of over 3.6 nm, in modes that hold 1.0% of the heat capacity. Half is carried by phonons that are faster than 2.8 km/s, and half by those that live longer than 1.3 ps. These medians follow whichever modes still carry the heat, so more scattering can raise them.", "By frequency, in steps of 50 cm⁻¹ from zero, the shares of the heat are 47, 16, 7, 5, 9, 10 and 6%, with 1% above 350. By branch, counted from the lowest at each wavevector, the first 6 carry 16, 26, 20, 2, 2 and 1%, and the other 12 together 33%.", "These are the 8 modes with the largest shares of the heat on this mesh of 2,025 wavevectors, each with its number of equivalent wavevectors, its frequency, speed and lifetime, and their joint share: branch 2 at q = (1/15, 0, 1/9), ×8, 25 cm⁻¹, 3.3 km/s, 19 ps, 5.6%; branch 3 at q = (1/15, 0, 0), ×4, 30 cm⁻¹, 5.7 km/s, 9.9 ps, 5.0%; branch 3 at q = (0, 0, 1/9), ×2, 28 cm⁻¹, 5.2 km/s, 14 ps, 3.1%; branch 2 at q = (1/15, 1/15, 1/9), ×8, 31 cm⁻¹, 3.5 km/s, 9.5 ps, 2.8%; branch 2 at q = (1/15, 1/15, 0), ×4, 28 cm⁻¹, 3.7 km/s, 15 ps, 2.7%; branch 3 at q = (1/15, 0, 1/9), ×8, 38 cm⁻¹, 5.0 km/s, 3.9 ps, 2.6%; branch 1 at q = (1/15, 0, 0), ×4, 14 cm⁻¹, 2.8 km/s, 14 ps, 1.8%; branch 1 at q = (1/15, 1/15, 1/9), ×8, 28 cm⁻¹, 3.0 km/s, 7.6 ps, 1.7%. The modes nearest Γ also stand for the longer waves that the mesh misses, so their shares, and those of the lowest frequencies, depend on the mesh. The four-phonon rates are sampled at random, so the lifetime and share of a mode that is scattered mostly that way can be far off.", "It would be 59% higher without four-phonon scattering, 1% higher with one isotope of each element, and the same by relaxation times, which treat every collision as resisting the flow. Tunnelling between modes gives 26% of it, or 0.25 W/(m K), which is left out of the shares of the heat above. Our own correction for the longest sound waves, which phono3py's mesh samples poorly, gives 9% of the conductivity. In grains of 100 nm, whose walls scatter every phonon, it is 0.87 W/(m K), or 90% as much. That includes 0.25 W/(m K) of tunnelling, which was calculated again with the walls' scattering added to the modes' widths. Of the heat in those grains, tunnelling aside, half is carried below 71 cm⁻¹ and nine tenths below 289, and the lowest three branches carry 55%. With tunnelling, the conductivity within such a grain is 1.01 W/(m K) along a, 1.01 along b and 0.59 along c. Tunnelling isn't calculated again for the mean values without four-phonon scattering and with one isotope of each element, but is held at 0.25 W/(m K).", "By the fitted force constants, the lowest optical mode at Γ is 80 cm⁻¹, moving the atoms mostly perpendicular to c, with 78% of its kinetic energy on Na (55% on Na1 and 22% on Na2) and 13% on As; and the lowest mode of the waves that double the cell, at Z, is 45 cm⁻¹, moving the atoms mostly perpendicular to c, with 49% of its kinetic energy on As, 30% on Mg and 18% on P. A mode can be low because its atoms are heavy, so these shares needn't show which atom is held most loosely.", "At 600 K its phonons are strongly damped. Heat then also shifts their frequencies, which is left out, and can change the value by a third or more.", "A separate calculation of its harmonic spectrum, by frozen waves, found no imaginary mode at its own wavevectors."]}, "run_times": {"this_property": ["Drawing of randomly displaced supercells: 1 s on 4 vCPUs (AMD EPYC).", "r²SCAN single point, 150 runs: from 9 s (18 atoms, 12 k-points) to 31 s (30 atoms, 12 k-points) on 4 vCPUs (Intel Xeon), summing to 45 min.", "r²SCAN single point, 10 runs: from 7 s (18 atoms, 48 k-points) to 19 s (30 atoms, 3×3×3 k-mesh) on 16 vCPUs (Intel Xeon), summing to 1.9 min.", "r²SCAN DFPT permittivity and Born charges with their ground state (6 atoms, 108 k-points, 256-point k-mesh for the density and further k-points of its own for the field's response): 98 s on 4 vCPUs (Intel Xeon).", "phono3py and FourPhonon, phonon Boltzmann transport with three-phonon scattering and randomly sampled four-phonon processes, after a fit of force constants to given forces (6 atoms, 2,025 three-phonon q-points): 3.8 min on 16 vCPUs (Intel Xeon).", "Together these used 4.6 vCPU-hours."]}}